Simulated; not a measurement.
{"formula": "Ba5Sb2AsO", "space_group": "Cmc2_1", "property": "band gap", "method": {"name": "HSE06, without phonons or spin–orbit coupling", "program": "dft", "known_error": "We have no test on such magnets, and in our tests on 44 magnetic insulators of 3d metals HSE06 missed the measured gap by 0.7 eV on average."}, "notes": ["Whether the gap is direct is judged in the zone of the magnetic cell, which is twice as large as the crystal's primitive cell and folds its bands.", "HSE06 with spin–orbit coupling isn't set up here for magnets.", "Spin–orbit coupling, which is left out, may change this gap.", "The remaining notes are on the crystal's structure and ground state.", "r²SCAN+rVV10 can choose the wrong magnetic order, or give one to a crystal that really has none."], "caution": "The crystal's structure or ground state is in some doubt; see the notes after the results.", "values": {"band_gap_eV": 0.57, "gap_type": "indirect", "least_direct_gap_eV": 0.67, "band_gap_with_spin_orbit_eV": null, "sizes_of_the_largest_moments_within_atomic_spheres_μB": {"As": 0.26, "Sb": 0.16}}, "structure": {"cell": {"a": 5.092, "b": 19.444, "c": 12.717}, "sites": [["Ba", "4a", 0, 0.0465, 0], ["Ba", "4a", 0, 0.1385, 0.2817], ["Ba", "4a", 0, 0.142, 0.6629], ["Ba", "4a", 0, 0.2396, 0.9478], ["Ba", "4a", 0, 0.4976, 0.2319], ["Sb", "4a", 0, 0.3262, 0.6031], ["Sb", "4a", 0, 0.4143, 0.9763], ["As", "4a", 0, 0.3425, 0.3431], ["O", "4a", 0, -0.0149, 0.6953]], "relaxed_in": "r²SCAN+rVV10", "starting_structure": "a calculated one from the Alexandria database"}, "ground_state": {"method": "r²SCAN+rVV10", "program": "dft", "energy_above_hull_meV_per_atom": 78, "band_gap_eV": 0.36, "band_gap_with_spin_orbit_eV": 0.32, "magnetic_order": "antiferromagnetic"}, "notes_on_the_results": {"notes": ["The remaining notes are on the crystal's structure and ground state.", "The crystal's relaxation moved far from the starting structure."]}, "run_times": {"this_property": ["HSE06 single point with band energies (36 atoms, 4 k-points, bands at 9 k-points, spin-polarised): 3.2 min on 32 vCPUs (AMD EPYC)."]}}